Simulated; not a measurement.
{"subject": "Segregation of O as an interstitial to the coincidence interface of NiAl(110) with Ta-terminated WC-type TaN(0001)", "series": ["Guests as interstitials at the coincidence interface of NiAl(110) with Ta-terminated WC-type TaN(0001), in which the guest changes", "O as an interstitial at the interfaces of NiAl (CsCl type), in which the other material or the faces that meet changes"], "method": "Plane-wave PAW r²SCAN, at a cutoff of 540 eV, with no spin–orbit coupling, zero-point energy or entropy. The periodic cell has 296 sites and one guest for every 1.51 nm² of the interface, 11.8 Å from its images. Its size is fixed, and its second interface, whose atoms are held, is 12.5 Å away across the NiAl. The learned potential PET-MAD proposed forms at the interface from 66 starts. r²SCAN relaxed 6 of those forms, mostly the likeliest to be lowest. The perfect crystal, in a cell of 128 sites, was searched likewise. Throughout, the perfect crystal included, the guest is an added atom. It may prefer another sort of site, which isn't compared here. A guest beside a vacancy wasn't tried, and a large one may lie lower there. Nor was it tried on the sites of the TaN or inside that, where it may lie lower. Relaxations ran to 0.015 eV/Å, looser than the program's default, on 3 k-points with a Gaussian smearing of 0.25 eV. Each energy is a single point on 17 k-points, at a smearing of 0.15 eV, with a search for lower electronic states, extrapolated to no smearing. In those the program solves a few k-points and interpolates to the rest, which isn't its default, and the search's trials take a coarser mesh. The other cells' meshes are about as dense. The other methods are such single points on r²SCAN's lowest structures, scaled to their own volume of NiAl: PBEsol (510 eV, lengths × 0.9993) and RPBE (510 eV, lengths × 1.0186). Neighbours are an element's atoms up to 1.25 times as far as its nearest. A Bader charge is left out where the program warned that the basins are ill-defined. A segregation energy is a form's energy less that of the guest's lowest form in the perfect crystal, so a negative one means that the interface binds it. Whether the guest would dissolve or precipitate isn't tested.", "known_errors": "In our tests on 6 cases at interfaces, twice the area moved the lowest segregation energy by 0.04 eV on average (8% of the mean size, and at most 0.11 eV), and the change in the work of separation by 0.07 eV on average (8% of the mean size, and at most 0.18 eV). Harder searches on other potentials found a form over 0.05 eV lower, in the bulk or at the interface, in none of 20 random cases, and on the faces in 4 of 20. None of those tests had a compound wire or SiO2. An added guest in a conducting compound has many forms. ", "lab_check": "Too few measurements could be compared to pass or fail our segregation energies at interfaces. Against the only one, a loosely measured enthalpy at Al's interface with Al₂O₃, r²SCAN bound the guest too weakly, by 57% of the measured size.", "clean_interface": {"method": "r²SCAN", "surface_cells_of_wire_and_partner": [13, 20], "angle_between_their_shortest_lattice_vectors_deg": 16.1, "wire_strain_percent": 0, "partner_principal_strains_percent": [1.5, -0.6], "wire_thickness_A": 12.5, "partner_thickness_A": 11.0, "wire_atoms_in_a_full_layer": 26, "wire_atoms_added_at_the_interface": 0, "wires_outer_layers": [{"atoms": 26, "spacing_from_the_partners_first_layer_A": 2.31}], "pairs_across_the_interface": {"Al-N": {"shortest_A": 3.79}, "Al-Ta": {"shortest_A": 2.63, "within_3.49_A": {"pairs_per_nm2": 24.5, "mean_A": 2.92}}, "Ni-N": {"shortest_A": 3.62}, "Ni-Ta": {"shortest_A": 2.47, "within_3.53_A": {"pairs_per_nm2": 26.5, "mean_A": 2.9}}}, "work_of_separation_J_m2": 4.13, "work_of_parting_one_layer_within_the_wire_J_m2": 3.11, "found_by": "learned potentials' searches over translations and the number of the wire's formula units, with the lowest forms relaxed in r²SCAN. The orientation and termination were chosen, and the interface was kept sharp."}, "in_the_perfect_crystal": [{"form": "interstitial", "r²SCAN": {"nearest_site_of_the_clean_cell_A": 1.59, "guest_to_neighbours_A": {"Al": [1.77, 1.77], "Ni": [1.92, 1.92]}, "guest_Voronoi_volume_A3": 8.4, "largest_move_of_the_host_A": 0.33, "guest_Bader_charge_e": -1.6}}], "at_the_interface": [{"form": "interstitial, on the plane", "such_places_per_nm2": 0.66, "r²SCAN": {"nearest_site_of_the_clean_cell_A": 1.7, "guest_to_neighbours_A": {"Al": [1.85], "Ta": [2.06, 2.09, 2.1], "Ni": [2.08]}, "guest_Voronoi_volume_A3": 9.8, "largest_move_of_the_host_A": 0.38, "guest_Bader_charge_e": -1.48, "segregation_energy_eV": -2.54}}, {"form": "interstitial, on the plane", "such_places_per_nm2": 0.66, "r²SCAN": {"nearest_site_of_the_clean_cell_A": 1.55, "guest_to_neighbours_A": {"Al": [1.85, 2.09], "Ta": [2.07, 2.09, 2.12]}, "guest_Voronoi_volume_A3": 9.5, "largest_move_of_the_host_A": 0.31, "segregation_energy_eV": -2.53}}, {"form": "interstitial, on the plane", "such_places_per_nm2": 0.66, "r²SCAN": {"nearest_site_of_the_clean_cell_A": 1.7, "guest_to_neighbours_A": {"Al": [1.85], "Ta": [2.07, 2.1, 2.12], "Ni": [2.11]}, "guest_Voronoi_volume_A3": 10.0, "largest_move_of_the_host_A": 0.52, "guest_Bader_charge_e": -1.48, "segregation_energy_eV": -2.47}}, {"form": "interstitial, on the plane", "such_places_per_nm2": 0.66, "r²SCAN": {"nearest_site_of_the_clean_cell_A": 1.4, "guest_to_neighbours_A": {"Al": [1.78], "Ta": [2.05, 2.05, 2.06], "Ni": [2.3]}, "guest_Voronoi_volume_A3": 9.9, "largest_move_of_the_host_A": 0.41, "segregation_energy_eV": -2.29}}, {"form": "interstitial, on the plane", "such_places_per_nm2": 0.66, "r²SCAN": {"nearest_site_of_the_clean_cell_A": 1.57, "guest_to_neighbours_A": {"Al": [1.86, 2.26], "Ta": [2.07, 2.11, 2.13], "Ni": [2.32, 2.76]}, "guest_Voronoi_volume_A3": 9.4, "largest_move_of_the_host_A": 0.34, "guest_Bader_charge_e": -1.54, "segregation_energy_eV": -2.25}}, {"form": "interstitial, on the plane", "such_places_per_nm2": 0.66, "r²SCAN": {"nearest_site_of_the_clean_cell_A": 1.71, "guest_to_neighbours_A": {"Al": [1.86], "Ta": [2.03, 2.08, 2.1], "Ni": [2.1]}, "guest_Voronoi_volume_A3": 9.2, "largest_move_of_the_host_A": 0.21, "guest_Bader_charge_e": -1.5, "segregation_energy_eV": -2.13}}], "lowest_form": {"segregation_energy_eV": {"r²SCAN": -2.54, "PBEsol": -2.49, "RPBE": -2.26}, "agreement": "The methods agree on the sign. In r²SCAN, PBEsol and RPBE the interface binds the guest. They span 0.28 eV, or 11% of the largest."}, "cohesion": {"method": "The cell is parted between its two materials by 13 Å of vacuum, with a dipole correction, and relaxed. The change in the work of separation is the guest's energy on the faces less that in its lowest form at the interface (Rice and Wang's measure), so a positive one strengthens it and a negative one embrittles it. This is ideal brittle parting, with no plasticity, and it matters only as far as the guest gathers there. r²SCAN relaxed 4 of the potential's forms on the faces. The two materials stay joined at the cell's second interface.", "lab_check": "This sort missed its lab check, of the sign of a guest's effect on adhesion. With the guest in the lowest form that counted on either face, r²SCAN (in some cases r²SCAN+rVV10) had the right sign in 12 of 13 cases where it lowers a measured adhesion, and in 6 of 11 where it raises one (3 of 11 before we found values on oxides' faces unsound, and stopped counting them). With the guest kept on the wire's face those were 9 of 13 and 9 of 11. Most of the measurements are loose, and a bare face can be far more reactive than a real one.", "doubts": ["Some of these results are doubtful; see the notes after them."], "with_the_guest_on_the_face_of_the_wire": {"form": "added, 1.0 Å beyond the outermost plane of the face of NiAl", "r²SCAN": {"guest_to_neighbours_A": {"Al": [1.8, 1.8], "Ni": [1.96]}, "largest_move_of_the_host_A": 0.14, "guest_Bader_charge_e": -1.58, "change_in_work_function_eV": 0.04, "segregation_energy_eV": -2.68}, "change_in_work_of_separation_eV_per_guest": {"r²SCAN": -0.14, "PBEsol": -0.03, "RPBE": -0.26}, "at_this_coverage": {"r²SCAN": {"J_m2": -0.01, "percent_of_the_clean_work": -0.4}}, "agreement": "In r²SCAN and RPBE it lowers the work of this parting, which isn't the easiest. In PBEsol the value is within 0.05 eV of zero. They span 0.23 eV, or 88% of the largest."}, "with_the_guest_on_the_face_of_the_other_material": {"form": "added, 1.2 Å beyond the outermost plane of the face of TaN", "r²SCAN": {"guest_to_neighbours_A": {"Ta": [2.05, 2.05, 2.06], "N": [2.64]}, "largest_move_of_the_host_A": 0.04, "guest_Bader_charge_e": -1.24, "change_in_work_function_eV": -0.03, "segregation_energy_eV": -5.17}, "change_in_work_of_separation_eV_per_guest": {"r²SCAN": -2.63, "PBEsol": -2.48, "RPBE": -2.59}, "at_this_coverage": {"r²SCAN": {"J_m2": -0.28, "percent_of_the_clean_work": -6.8}}, "agreement": "The methods agree on the sign. In r²SCAN, PBEsol and RPBE it lowers the work of separation of the interface. They span 0.15 eV, or 6% of the largest."}, "notes_on_the_results": {"doubts": ["In r²SCAN, on the faces, the cell without the guest is magnetic, which may be an artefact.", "The clean NiAl parts more easily within itself, so this isn't where the joint would break, and its own atoms may also gain by staying on the other face."]}}, "structure": {"about": "The lowest form at the interface, relaxed in r²SCAN, in Å, from the guest outwards. The interface is normal to z.", "cell": [[-8.591, 8.099, 0.0], [-5.727, -12.149, 0.0], [-0.058, 0.435, 23.472]], "atoms": "O 0.00 0.00 0.00; Al 0.82 -0.82 -1.44; Ta -0.53 1.66 1.11; Ni -0.68 1.22 -1.54; Ta 1.69 -0.39 1.16; Ta -1.20 -1.24 1.20; N -0.02 0.01 2.60; Al -2.15 -0.80 -1.31; Ni 2.52 1.18 -1.14; Ni -0.65 -2.89 -1.06; Al 0.91 3.06 -1.21; Ni -0.62 -0.78 -3.31; Ta 0.91 -3.25 1.17; Ni 2.16 -2.69 -1.02; Ta 2.36 2.46 1.14; Al 0.96 1.21 -3.28; Ta -3.42 0.76 1.08; Ni -3.26 1.58 -1.24; N 0.66 2.83 2.58; N 2.12 -2.03 2.60; N 2.83 0.81 2.60; N -2.20 2.01 2.57; N -0.75 -2.83 2.64; N -2.90 -0.83 2.59; Al -1.70 3.41 -1.29; Al 3.80 -0.85 -1.18; Ni 2.42 -0.76 -3.26; Al -1.98 1.30 -3.40; Ta -0.52 1.62 4.01; Al 0.89 -2.83 -3.19; Ta 1.63 -0.40 4.03; Ta -1.24 -1.21 4.03; Ni -3.21 -3.07 -1.06; Ta -1.93 -4.00 1.20; Ta 0.21 4.47 1.11; Ta 4.50 0.41 1.14; Ni -0.45 3.24 -3.33; Ta 3.78 -2.49 1.13; Al -1.92 -2.84 -3.22; Ta -2.78 3.64 1.13; Ta -4.10 -2.06 1.13; Ni -3.36 -0.73 -3.37; Al -4.71 -0.56 -1.21; Al 0.97 -4.81 -1.16; Ni 2.34 3.24 -3.23; Al 3.84 1.26 -3.20; Al 3.68 3.42 -1.17; Ta 2.34 2.43 4.02; Ta 0.91 -3.24 4.04; Ta -3.38 0.80 4.00; Al 0.94 -0.78 -5.28; N -0.04 0.00 5.46; Ni 5.16 1.43 -1.11; Ni -0.47 1.24 -5.36; Ni 1.89 5.24 -1.02; Al -1.93 -5.20 -1.17; Al 3.85 -2.72 -3.18; N -1.48 4.84 2.59; N 1.38 -4.86 2.63; Ni -0.54 5.56 -1.15; N 3.55 3.64 2.61; N 4.96 -1.23 2.60; Ni -3.29 3.38 -3.27; Al -1.92 -0.77 -5.36; N -3.62 -3.64 2.59; N -5.07 1.20 2.59; Ni -0.50 -4.90 -3.17; Al -4.74 1.34 -3.23; Ni 2.39 1.23 -5.26; Ni -0.50 -2.77 -5.24; Ta 0.19 4.45 4.00; Ta 3.77 -2.43 4.03; Ta -2.67 3.63 4.01; Ta 4.49 0.40 4.03; Ta -1.95 -4.05 4.04; Ta -4.11 -2.03 4.01; Al 3.98 -4.49 -1.19; Ta 2.98 -5.28 1.16; Ta 0.18 -6.07 1.16; N 0.67 2.83 5.45; N 2.82 0.81 5.47; N 2.11 -2.03 5.48; Ni 2.42 -4.77 -3.16; N -2.19 2.02 5.45; N -0.76 -2.84 5.48; Ta 5.20 3.24 1.15; N -2.91 -0.81 5.46; Ni 5.32 -0.72 -3.18; Ta 3.14 5.27 1.13; Al 0.93 5.27 -3.28; Al 0.97 3.27 -5.32; Ni 2.38 -2.79 -5.18; Al -4.69 -2.76 -3.27; N 1.41 5.66 2.56; Ni -3.06 5.49 -1.15; N -1.47 -5.66 2.63; Ni -5.74 -2.68 -1.04; N 4.23 -4.07 2.61; N 5.67 1.61 2.60; Ni -3.36 1.28 -5.35; Al -1.85 5.35 -3.26; Al -1.88 3.28 -5.33; N -5.78 -1.64 2.58; Al 3.85 -0.77 -5.24; Ni -3.26 -4.86 -3.37; Ta -1.97 6.41 1.17; Ni -3.30 -2.81 -5.31; Ni -6.09 -0.73 -3.24; Ni 5.27 3.29 -3.15; Ta -0.52 1.62 6.89; Ta 1.63 -0.41 6.92; Ta -1.24 -1.22 6.90; Ni -0.28 -7.05 -1.14; Al 0.95 -4.82 -5.21; Al -4.77 -0.77 -5.31; Ni 2.55 -6.68 -1.08; Al 3.82 3.27 -5.22; Ta 3.06 5.26 4.02; Ta 0.19 -6.08 4.04; Ta 3.06 -5.27 4.03; Ta 5.21 3.23 4.03; Ta 0.91 7.29 1.07; Ni -0.47 -0.75 -7.37; Al -1.87 -4.84 -5.32; Ta -6.25 -0.01 4.02; N -1.48 4.85 5.45; N 3.54 3.64 5.47; N 1.39 -4.87 5.48; N 4.96 -1.22 5.47; N -3.63 -3.65 5.46; Ni 5.26 1.27 -5.19; Ni -0.45 5.31 -5.30; Al 0.99 1.24 -7.35; N -5.05 1.21 5.46; Al 0.98 7.35 -1.56; Al 6.75 1.32 -3.20; Al 1.03 -6.85 -3.17; Ta 2.34 2.42 6.91; Ta 0.91 -3.25 6.91; Ni 2.41 -0.79 -7.28; Al -1.91 1.24 -7.37; Ta -3.38 0.81 6.89; Al 0.93 -2.79 -7.23; Ni 2.39 5.30 -5.28; Ta -1.95 6.47 4.01; Al -1.94 -6.91 -3.21; Al -1.81 7.68 -1.19; N 1.39 5.67 5.44; N -1.48 -5.68 5.47; N 5.68 1.61 5.47; Ni -0.44 3.24 -7.37; Al 3.81 -4.80 -5.24; N -4.34 4.05 5.47; Al -1.89 -2.81 -7.35; N -5.77 -1.62 5.46; Ni -0.50 7.37 -3.36; Ni -3.35 -0.81 -7.35; N -0.77 7.69 2.57; Ni -3.32 5.29 -5.24; N 0.67 -7.70 2.61; Ta 0.19 4.46 6.89; Ta -2.67 3.65 6.90; Ta -1.96 -4.05 6.91; Ta 4.49 0.40 6.92; Ta 3.78 -2.43 6.93; Ta -4.10 -2.02 6.90; Al 3.84 1.24 -7.24; N -0.06 0.00 8.32; Ni 2.42 3.27 -7.29; Ta 0.91 7.28 3.99; Ta 2.32 -8.12 1.15; Ni -6.18 -2.81 -5.26; Ni -0.46 -6.87 -5.21; Al 3.82 -2.81 -7.23; Ni -3.35 3.26 -7.30; Ni -0.45 -4.84 -7.31; Al -4.78 1.23 -7.29; N 0.67 2.83 8.32; N -2.18 2.03 8.30; N -0.76 -2.85 8.33; N -2.90 -0.80 8.31; N 2.81 0.79 8.35; N 2.09 -2.03 8.36; Ni 2.40 -6.83 -5.24; Ni 2.36 -4.82 -7.24; Ni 5.27 -0.82 -7.27; Al 0.97 5.28 -7.35; Al 0.98 7.32 -5.33; Al 1.11 -9.01 -1.18; Al -4.77 -2.83 -7.31; Al -1.86 5.27 -7.29; Ta 3.05 5.26 6.90; Ta 3.06 -5.27 6.91; Ta 0.19 -6.09 6.92; Al -1.91 7.33 -5.29; Ta 5.21 3.23 6.93; Ta -6.25 0.00 6.92; Ni -3.32 -4.83 -7.38; Al 1.02 -0.73 -9.35; Ta -1.31 9.29 1.12; N -0.76 7.69 5.45; N 0.67 -7.71 5.48; Ni -0.46 1.22 -9.41; Ni 5.25 3.28 -7.22; Ni -6.22 -0.81 -7.26; Al -1.94 -0.80 -9.40; Ta -1.95 6.48 6.88; N -1.47 4.88 8.29; Ni 2.51 1.26 -9.33; N 1.39 -4.88 8.32; N 3.52 3.63 8.35; N -3.61 -3.64 8.32; Ni -0.42 -2.75 -9.38; N 4.97 -1.21 8.34; N -5.05 1.22 8.33; Ni 2.33 -2.80 -9.17; Al 6.66 1.23 -7.23; Ta -0.55 1.63 9.78; Ta -1.24 -1.22 9.77; Ta 1.54 -0.43 9.80; Al 1.04 3.24 -9.38; Al 0.97 -6.86 -7.23; Ni -3.43 1.18 -9.35; Ta 0.91 7.29 6.88; Al -1.94 3.17 -9.36; Al 3.89 -0.78 -9.29; N 1.37 5.68 8.30; Al -1.89 -6.84 -7.28; N -1.50 -5.69 8.32; Ta -1.24 9.31 4.01; N 5.69 1.61 8.34; N -4.31 4.04 8.35; N -5.74 -1.60 8.34; Al 0.98 -8.87 -5.21; Ta 0.90 -3.31 9.75; Ta 2.31 2.41 9.79; Ni -3.38 -2.85 -9.37; Ta -3.38 0.84 9.76; Ni -0.48 7.33 -7.34; Al 0.98 -4.80 -9.30; Al -4.81 -0.87 -9.33; Al 3.86 3.32 -9.30; Ni 5.24 1.26 -9.22; Al -1.86 -4.78 -9.38; Ta 0.17 4.47 9.77; Ni -0.50 5.18 -9.41; Ta -2.60 3.65 9.79; Ta -4.03 -2.01 9.78; Ta 4.50 0.38 9.80; Ta -1.95 -4.11 9.80; Ta 3.79 -2.43 9.85; Ni 2.45 5.31 -9.38; Ni -3.29 5.22 -9.21; Al 3.77 -4.88 -9.28; N -0.74 7.71 8.30; N 0.67 -7.71 8.36; Ni -0.61 -0.62 -11.44; Al 1.12 1.07 -11.37; Ta 2.97 5.25 9.77; Ni -0.41 -6.82 -9.26; Ta 0.11 -6.08 9.79; Ta 3.08 -5.25 9.79; Ni -6.31 -2.87 -9.25; Ta 5.19 3.18 9.85; Al -2.06 1.36 -11.39; Ta -6.24 0.05 9.84; Ta -1.23 9.32 6.90; Al 1.02 -2.47 -11.37; Ni 2.40 -6.91 -9.24; Ni -0.26 3.03 -11.42; Ta -1.93 6.54 9.72; Al 0.91 7.25 -9.38; Al -1.93 -2.87 -11.37; Ni 2.87 -0.68 -11.53; Al 3.78 -2.82 -10.99; Al -1.93 7.24 -9.34; Ni -3.41 -0.96 -11.47; Al 3.91 1.42 -11.34; Ni 2.55 3.39 -11.45; Ta 0.90 7.30 9.77; Ni -0.23 -4.66 -11.41; Al -4.85 1.02 -11.35; Al -1.94 4.86 -11.40; Ni 2.28 -4.66 -11.44; Ni -3.84 3.19 -11.54; Al 1.01 5.27 -11.38; Ni 5.37 -1.12 -11.49; Al -5.03 -3.03 -11.31; Al 0.93 -8.89 -9.24; Ni -3.43 -4.79 -11.50; Ni -6.31 -1.05 -11.24; Ni 5.31 3.52 -11.28; Al 6.47 1.15 -11.26; Al 1.14 -6.83 -11.24; Al -1.70 -6.59 -11.34; Ni -0.68 7.10 -11.49; Ta -1.17 9.33 9.78"}, "run_times": ["relaxations with the learned potential PET-MAD, which propose the guest's sites, 3 runs (128 to 296 atoms): 197 to 1,303 s each on 16 vCPUs (AMD EPYC).", "r²SCAN relaxation, 2 runs (128 to 129 atoms): 140 to 430 s each on 8 vCPUs (AMD EPYC).", "r²SCAN single point, with a search for lower electronic states, in the DFT code (128 atoms): 41 s on one H100.", "r²SCAN single point, with a search for lower electronic states, in the DFT code, 11 runs (129 to 297 atoms): 42 to 767 s each on one H200.", "PBEsol stresses of the perfect crystal, for its lattice, in the DFT code (2 atoms): 5 s on 16 vCPUs (AMD EPYC).", "PBEsol single point, with a search for lower electronic states, in the DFT code, 7 runs (128 to 297 atoms): 19 to 100 s each on one H200.", "RPBE stresses of the perfect crystal, for its lattice, in the DFT code (2 atoms): 7 s on 16 vCPUs (AMD EPYC).", "RPBE single point, with a search for lower electronic states, in the DFT code, 6 runs (129 to 297 atoms): 21 to 234 s each on one H200.", "RPBE single point, with a search for lower electronic states, in the DFT code (128 atoms): 23 s on one H100.", "r²SCAN relaxation, 8 runs (296 to 297 atoms): 849 to 1,412 s each on 16 vCPUs (AMD EPYC).", "r²SCAN relaxation, 7 runs (296 to 297 atoms): 27 to 59 s each on one H200."]}